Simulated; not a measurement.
{"formula": "LaInO3", "space_group": "Pnma", "property": "point defect", "of": {"defect": "Sn on In's site"}, "method": {"name": "r²SCAN supercell at one k-point, searched from several starting structures in PBEsol, corrected for its size, and set against HSE06's band edges", "program": "VASP 6.6.1, with our DFT code for the band edges and the permittivity, and pydefect 0.10.1 for the correction", "known_error": "Twenty donors' levels were 0.15 eV from measured ones on average, but the seven deeper than 0.1 eV were 0.4 off and the worst 1.4; formation energies were 0.5 eV off for Schottky and Frenkel pairs, nearly all in halides, and a like calculation of neutral oxygen vacancies was 0.8 eV off."}, "notes": ["Charges from +1 to −1 were calculated, in a supercell of 80 atoms whose images lie 11.5 Å apart. There, at one mean-value k-point, away from Γ, VASP relaxed nine defect structures with PBEsol, and then, with r²SCAN, the best at each charge that the defect held. A relaxation stops, often at its first step in the second functional, once it is predicted to gain under 4 meV more in the first or 8 meV in the second, and that gain is counted. One that runs out of steps may have up to 50 meV left. The size correction (after Kumagai and Oba) uses a static permittivity of 22 to 28 by axis.", "The remaining notes are on the crystal's structure and ground state.", "The gap in r²SCAN is typically 20 to 30% too narrow, by our tests."], "caution": "Some of these results are doubtful; see the notes after them.", "structure": {"cell": {"a": 5.95, "b": 8.251, "c": 5.735}, "sites": [["La", "4c", 0.0533, 0.25, 0.4845], ["In", "4a", 0, 0, 0], ["O", "4c", 0.4552, 0.25, 0.6129], ["O", "8d", 0.1983, 0.5597, 0.696]], "relaxed_in": "r²SCAN", "starting_structure": "a measured one from the Crystallography Open Database"}, "values": {"host_band_gap_eV": 4.3, "stable_charges": [1, 0], "further_charges_may_be_stable": true, "transition_levels": [{"charges": "+1/0", "above_valence_band_eV": null, "below_conduction_band_eV": null}], "formation_energy_with_fermi_level_at_valence_band_top_eV": {"+1": -2.8, "0": null, "-1": 5.85}, "formation_energy_with_fermi_level_in_mid_gap_eV": -0.65, "growth_for_these_energies": {"favours_the_defect": "most", "chemical_potentials_from_elements_at_0_K_eV": {"Sn": 0.0, "In": -0.08}, "in_equilibrium_with": ["elemental Sn", "solid La₂O₃ from the Materials Project", "solid La₂Sn₂O₇ from the Materials Project"]}, "unpaired_electrons": {"+1": 0, "0": 1}}, "ground_state": {"method": "r²SCAN", "program": "our DFT code", "energy_above_hull_meV_per_atom": 0, "magnetic_order": "none"}, "notes_on_the_results": {"notes": ["Aligned by the mean electrostatic potential, HSE06's valence-band top lies 0.64 eV below r²SCAN's, and its conduction-band bottom 0.16 eV above r²SCAN's, whose gap is 3.51 eV with the supercell's settings. Unless it is said below, a deep level stays put while those edges move, so its depth changes by that edge's shift.", "It isn't known whether the defect can turn negative.", "At a charge of +1, it has 6 O at 2.09 Å, where In had 6 O at 2.17 Å. At a charge of 0 the defect has the localised electron. 30% of its orbital is on one Sn. The Sn's 6 bonds to O, of 2.09 Å, lengthen by 0.10 Å.", "At a charge of −1 the extra electrons spread widely from each of the search's usual starting structures that settled in PBEsol, whose conduction band lies too low. So four distorted starting structures were relaxed again at a k-point where that band lies 0.55 eV higher. The lowest structure that kept those electrons localised was relaxed in r²SCAN at the usual k-point, and kept them there too.", "These further numbers aren't settled. The distortion that traps the electron costs 0.96 eV, so that its light would peak at 3.25 eV.", "At a charge of 0 the electron is loosely trapped. In our tests such ones came out up to 1.1 eV deeper than in HSE06, so that charge's energy and levels aren't settled.", "These numbers aren't settled, and are only for information. With the Fermi level at the valence-band top, the formation energy came out at 1.40 eV at a charge of 0. A localised carrier's energy is from an orbital of the distorted cell without it, and moves with its band edge from r²SCAN to HSE06. Counted from the valence-band top, the runs put the level (+1/0) at 4.20 eV.", "O₂ is taken as no richer than at 1000 K and 1 bar, and all else is at 0 K. With the Fermi level less than 2.80 eV above the valence-band top its energy is below zero, so it would form until it had pushed the Fermi level back.", "Only the nearest neighbours are listed, so longer bonds may be left out. HSE06 often makes so wide a gap too narrow, by a few tenths of an eV or, in the widest, by over 2 eV, so levels may lie further from one edge or both than is given, and one just inside the true gap may be missed. The edges' error also passes into the formation energies of charged states, and of those with a shallow or localised carrier.", "The remaining notes are on the crystal's structure and ground state.", "Only estimates put some other structures of this formula higher, so one may still be lower. They rest partly on a stored DFT result in our DFT code's r²SCAN, and partly on structures that a learned potential relaxed, and DFT didn't."]}, "run_times": {"this_property": ["Our DFT code, r²SCAN single point (20 atoms, 36 k-points): 11 s on 4 vCPUs (Intel Xeon 6975P-C).", "Our DFT code, HSE06 single point with band energies (20 atoms, 24 k-points, bands at 2 k-points): 52 s on 16 vCPUs (AMD EPYC).", "Our DFT code, r²SCAN single point with band energies (20 atoms, 64 k-points, bands at 4 k-points): 9 s on 4 vCPUs (AMD EPYC 9R45).", "Our DFT code, r²SCAN DFPT Γ-point phonons, permittivity and Born charges with their ground state (20 atoms, 36 k-points, further k-points of its own for the field's response): 1.9 min on 4 vCPUs (AMD EPYC 9R45).", "pydefect, finite-size charge corrections, 12 runs: 2 to 3 s each on 4 vCPUs (AMD EPYC), summing to 28 s.", "Its runs, timed or not, include those on the perfect crystal, and any on an element, but not those behind its hull of competing phases."]}}